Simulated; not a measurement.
{"formula": "Ba3O2Cl", "space_group": "C2/m", "property": "band gap", "method": {"name": "HSE06, without phonons or spin–orbit coupling", "program": "dft", "known_error": "We have no test on such magnets, and in our tests on 44 magnetic insulators of 3d metals HSE06 missed the measured gap by 0.7 eV on average."}, "notes": ["Whether the gap is direct is judged in the zone of the magnetic cell, which is twice as large as the crystal's primitive cell and folds its bands.", "The remaining notes are on the crystal's structure and ground state.", "r²SCAN+rVV10 can choose the wrong magnetic order, or give one to a crystal that really has none."], "structure": {"cell": {"a": 22.197, "b": 4.241, "c": 8.198, "beta": 98.49}, "sites": [["Ba", "4i", 0.065, 0, 0.373], ["Ba", "4i", 0.2425, 0, 0.8005], ["Ba", "4i", 0.4122, 0, 0.1748], ["O", "4i", 0.0497, 0, 0.6632], ["O", "4i", 0.3011, 0, 0.0848], ["Cl", "4i", 0.3291, 0, 0.5062]], "relaxed_in": "r²SCAN+rVV10", "starting_structure": "a calculated one from the Alexandria database"}, "values": {"band_gap_eV": 0.77, "gap_type": "indirect", "least_direct_gap_eV": 0.81}, "ground_state": {"method": "r²SCAN+rVV10", "program": "dft", "energy_above_hull_meV_per_atom": 55, "band_gap_eV": 0.49, "magnetic_order": "antiferromagnetic"}, "notes_on_the_results": {"notes": ["The remaining notes are on the crystal's structure and ground state.", "Each spin is spread over several atoms or lies between them. The spin density's absolute value adds up to 0.61 μB per formula unit, and the moments within atomic spheres, without their signs, to 0.02. The state that counts as parallel spins has a net moment of 0.49 μB per formula unit."]}, "run_times": {"this_property": ["HSE06 single point with band energies, 2 runs (24 atoms, 12 k-points, spin-polarised): 1.8 min (bands at 1 k-point) and 9.3 min (bands at 8 k-points) on 32 vCPUs (Intel Xeon)."]}}